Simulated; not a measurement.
{"formula": "Zr3Se4", "space_group": "Cmmm", "property": "orbital make-up of the electronic states", "method": {"name": "r²SCAN, with Löwdin's projections of the states", "program": "our DFT code", "known_error": "In our tests on 61 crystals, our DFT code and VASP agreed within 0.05 eV on a centre and 1 point on a share nine times in ten, but another choice of orbitals often changes a share by 10 to 60% of itself, and typically moves a centre by 0.1 eV, or by 0.3 for an early metal's d and 0.7 for a metal's p."}, "notes": ["Our DFT code projects the states on free atoms' orbitals, made orthogonal by Löwdin's method, and our own script averages over energy, so counts and shares are approximate.", "A shell's centre is the mean energy of the middle 80% of its filled states, over all its element's atoms, and its marks are the means around their 10% and 90% points. Its count includes its share of the bonds, so a formally empty shell has one too.", "Energies are from the Fermi level, and states are counted down to −17 eV. A shell may have gaps between its marks, so its centre is a mean and needn't be a level. Weight in a distant band can pull a mark far out, and the centre too.", "Densities of states are of both spins, and are converged to about 5%, except beside narrow peaks and in dips. Those at the Fermi level are averaged over about 0.1 eV, so beside a steep edge they take in its tail.", "The rest of the states lies in shells that aren't named, such as most elements' outer s, or in no orbital, as between the atoms. Most metals' empty p shells aren't projected on, so their neighbours' counts and shares take in part of that weight.", "These states are calculated without spin–orbit coupling, which would split Se 4p."], "caution": "The crystal's structure or ground state is in some doubt; see the notes after the results.", "values": {"filled_shells": {"Zr 4d": {"electrons_per_atom": 3.1, "centre_eV": -3.5, "lower_mark_eV": null, "upper_mark_eV": -0.3}, "Se 4p": {"electrons_per_atom": 4.5, "centre_eV": -4.71, "lower_mark_eV": -6.3, "upper_mark_eV": -3.0}}, "states_at_the_fermi_level_per_eV_per_atom": 0.56, "mean_states_per_eV_per_atom_in_ranges_from_the_fermi_level": {"−1.5 to 0 eV": 0.34, "−0.3 to 0 eV": 0.52, "0 to 0.3 eV": 0.54, "0 to 1.5 eV": 0.86}, "shares_at_the_fermi_level_percent": {"Zr 4d": 85, "Se 4p": 10, "the rest": 5}, "states_at_the_fermi_level_per_eV_per_atom_of_its_element": {"Zr 4d": 1.1, "Se 4p": 0.1}}, "structure": {"cell": {"a": 7.76, "b": 10.651, "c": 3.798}, "sites": [["Zr", "2a", 0, 0, 0], ["Zr", "4f", 0.25, 0.25, 0.5], ["Se", "4h", 0.256, 0, 0.5], ["Se", "4i", 0, 0.2627, 0]], "relaxed_in": "r²SCAN", "starting_structure": "a calculated one from the Materials Project"}, "ground_state": {"method": "r²SCAN", "program": "our DFT code", "energy_above_hull_meV_per_atom": 89, "magnetic_order": "none"}, "notes_on_the_results": {"notes": ["Part of Zr 4d lies far down, among the s bands, which pull its lower mark down to −9.1 eV, so that isn't given as a value.", "Within 1.5 eV of the Fermi level the density of states, per eV and atom and averaged over about 0.1 eV, is highest (1.28) at +1.10 eV. Within 1.5 eV of the Fermi level it is lowest (0.14) at the lower end of that range.", "The remaining notes are on the crystal's structure and ground state.", "Another structure of this formula, one built by analogy with a form of Ti₃Se₄, in space group P6_3/m, lies 70 meV per atom below the crystal."]}, "run_times": {"this_property": ["Our DFT code, r²SCAN single point with density of states (7 atoms, 324 k-points, 2,057-point k-mesh for the density of states): 17 s on 16 vCPUs (AMD EPYC)."]}}